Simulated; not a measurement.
{"formula": "CuFeTeO6", "space_group": "P4_2nm", "property": "band gap and magnetic moments under pressure", "method": {"name": "r²SCAN+U (U = 2.5 eV on Fe), from cells of slightly less and more volume with the shape and atoms relaxed, at 0 K", "program": "dft", "known_error": "In our tests of r²SCAN on nine mostly stiff crystals without moments, the gap's dE/d ln V was on average 1.0 eV from the measured one and its dE/dP 7 meV per GPa, though a soft crystal's error per GPa can be many times that, and those tests say nothing of a magnet's slopes."}, "notes": ["The slopes leave out spin–orbit coupling, which can change them.", "The remaining notes are on the crystal's structure and ground state.", "r²SCAN binds monovalent Cu in oxides too weakly against divalent Cu and the metal, by about 0.1 eV for each Cu atom in our test against measurement. So it makes Cu₂O unstable against CuO and Cu, though the real one is stable.", "r²SCAN+U can choose the wrong magnetic order, or give one to a crystal that really has none."], "caution": "Some of these results are doubtful; see the notes after them.", "values": {"gap_slope_with_pressure_meV_per_GPa": null, "gap_slope_with_log_volume_eV": null, "least_direct_gap_slope_with_log_volume_eV": -5.2, "log_moment_slope_with_log_volume": 0.1, "hydrostatic_bulk_modulus_GPa": 194}, "structure": {"cell": {"a": 4.572, "c": 9.062}, "sites": [["Cu", "2a", 0, 0, 0], ["Fe", "2a", 0, 0, 0.3312], ["Te", "2a", 0, 0, 0.666], ["O", "4c", 0.1938, 0.1938, 0.5034], ["O", "4c", 0.1919, 0.1919, 0.8294], ["O", "4c", 0.2005, 0.2005, 0.1662]], "relaxed_in": "r²SCAN+U (U = 2.5 eV on Fe)", "starting_structure": "a calculated one from the Alexandria database"}, "ground_state": {"method": "r²SCAN+U", "program": "dft", "energy_above_hull_meV_per_atom": 2, "band_gap_eV": 0.53, "band_gap_with_spin_orbit_eV": 0.53, "magnetic_order": "ferrimagnetic"}, "notes_on_the_results": {"notes": ["With 2% less and more volume (steps of 0.02 in ln V), and the shape and atoms relaxed, in the same magnetic order, the pressure changes by +4.08 and −3.68 GPa, which is a bulk modulus of 194 GPa. Each 1% of volume changes a by 0.40% and c by 0.21%.", "The r²SCAN+U gap changes by +82 meV when squeezed and by −95 meV when stretched. Those make no single slope, as the top of the valence bands moves to another k-point when squeezed. The squeezed side alone gives a dE/d ln V of −4.08 eV and the stretched side −4.76, and neither counts as a result.", "The least direct gap changes by +106 meV when squeezed and by −102 meV when stretched, so its dE/d ln V is −5.20 eV and its dE/dP is 26.8 meV per GPa.", "The integral of the spin density's size, which is 0.67 μB per atom, changes by −0.20% when squeezed and by +0.18% when stretched, so d ln m/d ln V is 0.10. The net moment doesn't change.", "The remaining notes are on the crystal's structure and ground state.", "The crystal has moments on Cu, which has no U, and in our tests on such compounds the gap in r²SCAN+U was typically a third of HSE06's."]}, "run_times": {"this_property": ["r²SCAN+U relaxation in a fixed cell, 5 runs (18 atoms, 192 k-points, spin-polarised): from 24 s (1 step) to 40 s (4 steps) on 16 vCPUs (AMD EPYC), summing to 2.7 min.", "r²SCAN+U single point with band energies, 3 runs (18 atoms, 192 k-points, spin-polarised): from 20 s (bands at 31 k-points) to 23 s (bands at 30 k-points) on 16 vCPUs (AMD EPYC), summing to 63 s.", "Together these used 59 vCPU-minutes."]}}